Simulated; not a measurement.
{"formula": "HoNi2B2", "space_group": "C2/c", "property": "electric field gradients and quadrupole couplings", "method": {"name": "r²SCAN", "program": "our DFT code", "known_error": "In our tests on 74 crystals, 83 quadrupole couplings of various elements lay typically 10% from the measured ones, and within 25% four times in five, though small ones can be far off."}, "notes": ["The gradients are for atoms at rest. Vzz is the tensor's principal value of largest size. A coupling is the size of eQVzz/h, for the isotope's tabulated quadrupole moment Q (Stone, IAEA, INDC(NDS)-0833, 2021).", "The gradient at Ni is less sure than the known error says. In our repeats of gradients over 0.3 × 10²¹ V/m² that passed our other checks, our DFT code's and VASP's sizes differed by over a quarter at 17 of 48 sites of Ni and 12 of 44 of Ir, against 4% of all others.", "In our tests on five metals of lanthanides with 4f in the core, each relaxed in both codes, our DFT code's and VASP's gradients at atoms other than the lanthanide and Pt differed by up to a quarter, and small ones and their asymmetries by more.", "Any hyperfine field from the 4f moments of Ho is left out.", "The remaining notes are on the crystal's structure and ground state.", "Ho is calculated as trivalent, with its 4f electrons held in the core, so their moment and levels are left out. Its PAW file is pslibrary's, regenerated with an added f projector that was set by agreement with VASP."], "caution": "Some of these results are doubtful; see the notes after them.", "values": {"sites": {"Ho": {"Vzz_1e21_V_per_m2": null}, "Ni": {"Vzz_1e21_V_per_m2": -2.47, "asymmetry": 0.88, "isotope": "61Ni", "quadrupole_coupling_size_MHz": 9.68, "highest_NQR_line_MHz": 5.42}, "B": {"Vzz_1e21_V_per_m2": 0.84, "asymmetry": 0.58, "Vzz_axis": "at 82° to its shortest bond (to B)", "isotope": "11B", "quadrupole_coupling_size_MHz": 0.825, "highest_NQR_line_MHz": 0.435}}}, "structure": {"cell": {"a": 8.342, "b": 5.22, "c": 6.802, "beta": 126.89}, "sites": [["Ho", "4e", 0, 0.1194, 0.25], ["Ni", "8f", 0.1258, 0.4052, 0.7003], ["B", "8f", 0.1703, 0.3261, 0.0253]], "relaxed_in": "r²SCAN", "starting_structure": "a calculated one from the Materials Project"}, "ground_state": {"method": "r²SCAN", "program": "our DFT code", "energy_above_hull_meV_per_atom": 0, "magnetic_order_without_4f_moments": "none"}, "notes_on_the_results": {"notes": ["In 10²¹ V/m², Vzz comes out as +13.6 (asymmetry 0.04) at Ho. That isn't given as a value, since the 4f electrons are frozen as a round shell, which leaves out their own gradient.", "By Löwdin's projections, B's p orbital along the axis of Vzz holds 0.89 electrons, and the two across it 0.97 each on average. These counts move charge from anions to cations, so they compare only between sites with like neighbours, and to about 0.03 electron. In our tests an imbalance of under 0.2 electron followed the gradient poorly.", "At Ni, a coarser mesh of k-points may change the gradient by up to a quarter, or by 0.04 × 10²¹ V/m² where it is small.", "Where the asymmetry is near 1, Vzz's sign and axis say little."]}, "run_times": {"this_property": ["Our DFT code, r²SCAN single point with electric field gradients, 2 runs (10 atoms): 20 s (1,536 k-points) and 35 s (3,468 k-points) on 16 vCPUs (AMD EPYC).", "Our DFT code, r²SCAN single point (10 atoms, 720 k-points): 15 s on 16 vCPUs (AMD EPYC).", "Together these used 19 vCPU-minutes."]}}